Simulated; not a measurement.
{"formula": "HgCr2O7", "space_group": "P3_2", "property": "effective masses", "method": {"name": "r²SCAN+rVV10 without spin–orbit coupling or phonons, as the bare bands' conductivity masses, averaged over each edge's carriers at 300 K", "program": "The DFT code and BoltzTraP2 26.3.1"}, "notes": ["A carrier's mass is the harmonic mean over directions.", "The distance to the next band is the least at one k-point, among the states within 0.1 eV of the edge.", "Spin–orbit coupling on its heavy atoms can change the masses markedly.", "The remaining notes are on the crystal's structure and ground state.", "The gap in r²SCAN+rVV10 is typically 20 to 30% too narrow, by our tests."], "caution": "Some of these results are doubtful; see the notes after them.", "structure": {"cell": {"a": 7.074, "c": 9.483}, "sites": [["Hg", "3a", 0.0299, 0.2453, 0], ["Cr", "3a", 0.0782, 0.4314, 0.6664], ["Cr", "3a", 0.4032, 0.0892, 0.6721], ["O", "3a", 0.0314, 0.3116, 0.4996], ["O", "3a", 0.0315, 0.2363, 0.7856], ["O", "3a", 0.034, 0.244, 0.2145], ["O", "3a", 0.2988, 0.6758, 0.009], ["O", "3a", 0.4541, 0.3885, 0.9777], ["O", "3a", 0.4655, 0.3935, 0.3605], ["O", "3a", 0.4809, 0.341, 0.676]], "relaxed_in": "r²SCAN+rVV10", "starting_structure": "a calculated one from the Materials Project"}, "values": {"electron_mass_mₑ": 4.5, "electron_masses_by_direction_mₑ": {"in the ab plane": 9.9, "along c": 2.1}, "electron_density_of_states_mass_mₑ": 7.0, "effective_density_of_conduction_states_at_300_K_per_cm3": 4.6e+20, "conduction_bottom_at": "H", "distance_to_the_next_conduction_band_eV": 0.08, "hole_mass_mₑ": 3.5, "hole_masses_by_direction_mₑ": {"in the ab plane": 2.5, "along c": 13}, "hole_density_of_states_mass_mₑ": 3.5, "effective_density_of_valence_states_at_300_K_per_cm3": 1.7e+20, "valence_top_at": "Γ", "distance_to_the_next_valence_band_eV": 0.0}, "ground_state": {"method": "r²SCAN+rVV10", "program": "dft", "energy_above_hull_meV_per_atom": 13, "magnetic_order": "none"}, "notes_on_the_results": {"on_the_method": {"known_error": "We have no test on bands as narrow as its electrons' and holes', whose masses depend strongly on the functional, and whose real carriers often hop as small polarons."}}, "run_times": {"this_property": ["r²SCAN+rVV10 single point with band energies, 5 runs (30 atoms, 24 k-points): from 11 s (bands at 16 k-points) to 1.7 min (bands at 320 k-points) on 16 vCPUs (AMD EPYC), summing to 4.8 min.", "r²SCAN+rVV10 single point with band energies (30 atoms, 24 k-points, bands at 1 k-point): 19 s on 4 vCPUs (AMD EPYC).", "BoltzTraP2, band interpolation and Boltzmann transport (30 atoms, 12 bands, 214 irreducible k-points): 6 s on 4 vCPUs (AMD EPYC).", "Together these used 78 vCPU-minutes."]}}